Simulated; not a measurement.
{"property": "core-level binding energies and their shifts (XPS)", "surface": "bare Mo(110)", "species": "What this step leaves on the surface.", "step": "Dissociative adsorption, on bare Mo(110): TaCl₅ dissociates at its bond to Cl", "equation": "TaCl₅ → TaCl₄* + Cl*", "notation": "A star marks what is bound to the surface.", "molecules": ["TaCl₅, tantalum pentachloride"], "structure_from": "r²SCAN+rVV10 in our DFT code relaxed it, after a search with a learned potential. In that functional the step's energy is -5.56 eV, where a negative one is downhill. That doesn't show that the step occurs, and the product may have lower forms.", "series": ["Core levels after a step on several surfaces: TaCl₅ dissociates at its bond to Cl, changing the surface", "Core levels after a step on bare Mo(110): MCl₅ dissociates at its bond to Cl, changing the central atom M", "Core levels after a step on bare Mo(110): TaL₅ dissociates at its bond to L, changing the ligand L"], "slab": "The slab was cut from the bulk crystal, with 4 atomic layers. The lowest 2 are held at the bulk's places. Here its cell has 64 Mo, Ta and 5 Cl in all, on 1.12 nm², which makes 0.89 of the added species per nm².", "definition": "A binding energy is the energy that takes one electron out of that atom's core shell, with the other electrons relaxed and the nuclei held, as in the main line of an X-ray photoelectron spectrum (XPS). It counts from the Fermi level. For a shift from a gas, the clean face's work function is added. A shift is this line less the other, so that a positive one is a higher binding energy. Its initial-state part is the change in the depth of the shell's Kohn–Sham level without a hole, and its final-state part is the rest, which is negative where the hole is better screened. Satellites, multiplets and vibrations are left out.", "method": "Plane-wave PAW DFT in VASP 6.6.1, in r²SCAN, RPBE and PBEsol, all on that one structure, with a cutoff of 450 eV, real-space projectors, Gaussian smearing of 0.15 eV, a Γ-centred 3×3 mesh, and the Coulomb kernel cut off across the vacuum. The PAW files are Mo_sv, Ta_pv and Cl_GW. Each energy is the difference of two self-consistent total energies, with and without the hole (ΔSCF). The hole is spherical and has no spin, and the rest of the core is frozen. The runs have no spin. The electron goes to the Fermi level. Our own classical correction, for a charge and its mirror image with the calculated dipole, takes out the repulsion of the hole's periodic images. Charges are Bader's, from critic2, and count the hole's own. They're only a rough guide to a shift, since a hole makes its atom's basin swell, and the border between two atoms of one element moves easily. So a species' gain of Bader electrons overstates what the hole draws from the slab, most of all where its atom is bonded to the surface. A bond here is a distance within about 0.4 Å of the sum of two covalent radii.", "scale": "The calculation gives only differences, so each functional is made to match one measured line of each element, which no shift depends on: Ta 4f7/2 at 21.6 eV from the Fermi level in tantalum (as given by the X-Ray Data Booklet); Cl 2p3/2 at 207.39 eV in HCl gas (as given by Beach, 1985); Mo 3d5/2 at 227.9 eV from the Fermi level in molybdenum (as given by the X-Ray Data Booklet).", "known_errors": "Our lab check was on faces of metals, clean and with atoms or small molecules. r²SCAN missed 19 measured shifts of the substrate's own top atoms by 0.07 eV on average, or 20% of their mean size (RPBE by 0.06 eV and PBEsol by 0.06 eV), and by 0.1 at most, and had the right sign in 15 of the 15 of 0.2 eV or more. It missed 34 binding energies by 0.20 eV on average, or 0.05% (RPBE by 0.26 eV and PBEsol by 0.27 eV), and by 0.7 at most. In a change of those from one species or surface to another it missed by 0.29 eV, or 23% of the changes' mean size. That met our own marks. It had no case like this one, with such a species on this sort of substrate, so these values' errors may be larger. A transition metal's own line in a compound is less sure: r²SCAN missed 6 measured shifts of Ti, Cr, Fe and Co between gases by 0.45 eV on average, or 18% (HSE06 by 0.30 eV). The scale of Ta is set in a metallic crystal, and carries over to other materials less well. On such scales r²SCAN's binding energies of gases were off from measurements by -0.1 to +0.1 eV for Sn, -1.2 to -0.3 eV for Ti, -1.1 to -0.3 eV for Cr, +0.3 to +0.4 eV for Fe and +0.2 to +0.9 eV for Co (at most 0.3%), and no other element was tested. A distance between such a line and another element's has that error too, and shifts between like compounds should be surer. On the molecules by which we chose the PAW files, r²SCAN's shifts differed on average from those of all-electron PySCF, whose whole core relaxes, by 0.19 eV for Ta (6%; 3 molecules; 0.07 eV in the final-state part alone), 0.09 eV for Cl (3%; 7 molecules; 0.03 eV in the final-state part alone) and 0.17 eV for Mo (3%; 4 molecules; 0.04 eV in the final-state part alone). In tests on Al, Cu or Ru, a line moved by 0.02 eV on average and 0.07 at most with the holes twice as far apart, at the same coverage (6 holes, in PBEsol); by 0.01 eV on average and 0.02 at most with a finer k-mesh (6 holes, in PBEsol); by 0.04 eV on average and 0.14 at most with a cutoff of 600 eV and exact projectors (6 holes, in r²SCAN). At the top of a tall species the holes' distance moved one by 0.11 eV. No thicker slab of a metal was tested. No shift of a surface species from a free molecule was checked against measurements, and such a one also has the error of the face's vacuum level. The lines are for this coverage, and include the field of the species in the other cells. In three PBEsol tests outside metals, a quarter of the coverage moved a line by 0.14 to 0.37 eV, or 14 to 27% of the species' change to the vacuum level. A line also depends on its structure: bonds 0.02 Å shorter moved one molecule's Hf 4f by 0.22 eV.", "doubts_on_the_structure": ["Each line's atom is described by its bonds in the structure that was used."], "substrate": {"about": "Its own lines are of a hole in a supercell of 64 atoms of the bulk crystal, at the slab's calculated lattice. The scales' crystals have lattices of their own, so even a pure metal's line can differ a little from the one that sets its scale.", "binding_energy_eV": {"Mo 3d5/2": {"r²SCAN": 227.9, "RPBE": 227.9, "PBEsol": 227.9}}, "clean_face's_work_function_eV": {"r²SCAN": 4.63, "RPBE": 4.45, "PBEsol": 4.74}, "work_function_with_the_species_in_r²SCAN_eV": 4.38}, "lines": [{"line": "Ta 4f7/2", "atom": "Ta1", "which_is": "Ta in Cl4Ta, bonded to 4 Cl, and to 4 Mo of the surface", "atoms_like_it_with_itself": 1, "bond_lengths_ang": {"Cl": [2.42, 2.42, 2.54, 2.56], "surface Mo": [2.56, 2.58, 3.22, 3.3]}, "height_over_the_clean_face's_outermost_heavy_atom_ang": 2.1, "binding_energy_eV": {"r²SCAN": 23.26, "RPBE": 23.14, "PBEsol": 23.12}, "shifts": [{"from": "free TaCl5's Ta bonded to 5 Cl", "eV": {"r²SCAN": -5.95, "RPBE": -5.71, "PBEsol": -5.39}, "initial-state_part_in_r²SCAN_eV": -2.62, "final-state_part_in_r²SCAN_eV": -3.33}], "in_r²SCAN": {"bader_charge_without_and_with_the_hole_e": [1.36, 0.87], "species'_gain_of_bader_electrons_with_the_hole": 1.33, "correction_for_the_hole's_images_already_included_eV": 0.0}}, {"line": "Cl 2p3/2", "atom": "Cl2", "which_is": "Cl, bonded to 3 Mo of the surface", "atoms_like_it_with_itself": 1, "bond_lengths_ang": {"surface Mo": [2.46, 2.57, 2.63]}, "height_over_the_clean_face's_outermost_heavy_atom_ang": 1.9, "binding_energy_eV": {"r²SCAN": 199.31, "RPBE": 199.33, "PBEsol": 199.38}, "shifts": [{"from": "free TaCl5's Cl bonded to Ta (the mean of 5 such atoms, at 205.97 eV in r²SCAN, which lie from 205.54 to 206.26)", "eV": {"r²SCAN": -2.03, "RPBE": -2.08, "PBEsol": -1.85}, "initial-state_part_in_r²SCAN_eV": 0.52, "final-state_part_in_r²SCAN_eV": -2.55}], "in_r²SCAN": {"bader_charge_without_and_with_the_hole_e": [-0.64, -0.11], "species'_gain_of_bader_electrons_with_the_hole": 0.55, "correction_for_the_hole's_images_already_included_eV": 0.0}}, {"line": "Cl 2p3/2", "atom": "Cl3", "which_is": "Cl in Cl4Ta, bonded to Ta, and to 2 Mo of the surface", "atoms_like_it_with_itself": 2, "bond_lengths_ang": {"Ta": [2.54], "surface Mo": [2.58, 2.81]}, "height_over_the_clean_face's_outermost_heavy_atom_ang": 2.4, "binding_energy_eV": {"r²SCAN": 199.23, "RPBE": 199.24, "PBEsol": 199.27}, "shifts": [{"from": "free TaCl5's Cl bonded to Ta (the mean of 5 such atoms, at 205.97 eV in r²SCAN, which lie from 205.54 to 206.26)", "eV": {"r²SCAN": -2.1, "RPBE": -2.17, "PBEsol": -1.96}, "initial-state_part_in_r²SCAN_eV": 0.39, "final-state_part_in_r²SCAN_eV": -2.49}], "in_r²SCAN": {"bader_charge_without_and_with_the_hole_e": [-0.65, -0.1], "species'_gain_of_bader_electrons_with_the_hole": 0.64, "range_of_the_like_atoms'_initial-state_shifts_from_this_one_eV": [0.0, 0.11], "correction_for_the_hole's_images_already_included_eV": -0.01}}, {"line": "Cl 2p3/2", "atom": "Cl4", "which_is": "Cl in Cl4Ta, bonded to Ta, and to Mo of the surface", "atoms_like_it_with_itself": 2, "bond_lengths_ang": {"Ta": [2.42], "surface Mo": [2.6]}, "height_over_the_clean_face's_outermost_heavy_atom_ang": 2.7, "binding_energy_eV": {"r²SCAN": 199.11, "RPBE": 199.11, "PBEsol": 199.13}, "shifts": [{"from": "free TaCl5's Cl bonded to Ta (the mean of 5 such atoms, at 205.97 eV in r²SCAN, which lie from 205.54 to 206.26)", "eV": {"r²SCAN": -2.23, "RPBE": -2.3, "PBEsol": -2.09}, "initial-state_part_in_r²SCAN_eV": 0.08, "final-state_part_in_r²SCAN_eV": -2.31}], "in_r²SCAN": {"bader_charge_without_and_with_the_hole_e": [-0.63, -0.06], "species'_gain_of_bader_electrons_with_the_hole": 0.72, "range_of_the_like_atoms'_initial-state_shifts_from_this_one_eV": [0.0, 0.08], "correction_for_the_hole's_images_already_included_eV": -0.01}}, {"line": "Mo 3d5/2", "atom": "Mo5", "which_is": "surface Mo bonded to 10 Mo, and to Ta and Cl of the species", "atoms_like_it_with_itself": 2, "bond_lengths_ang": {"Mo": "2.65 to 3.17", "species Ta": [2.56], "species Cl": [2.59]}, "height_over_the_clean_face's_outermost_heavy_atom_ang": 0.0, "binding_energy_eV": {"r²SCAN": 227.55, "RPBE": 227.57, "PBEsol": 227.57}, "shifts": [{"from": "the substrate's own line", "eV": {"r²SCAN": -0.34, "RPBE": -0.33, "PBEsol": -0.33}, "initial-state_part_in_r²SCAN_eV": -0.34, "final-state_part_in_r²SCAN_eV": 0.0}], "in_r²SCAN": {"bader_charge_without_and_with_the_hole_e": [0.08, -0.39], "correction_for_the_hole's_images_already_included_eV": 0.0}}, {"line": "Mo 3d5/2", "atom": "Mo6", "which_is": "surface Mo bonded to 10 Mo, and to Cl and Ta of the species", "atoms_like_it_with_itself": 2, "bond_lengths_ang": {"Mo": "2.65 to 3.18", "species Cl": [2.58], "species Ta": [3.22]}, "height_over_the_clean_face's_outermost_heavy_atom_ang": 0.1, "binding_energy_eV": {"r²SCAN": 227.87, "RPBE": 227.84, "PBEsol": 227.85}, "shifts": [{"from": "the substrate's own line", "eV": {"r²SCAN": -0.03, "RPBE": -0.05, "PBEsol": -0.04}, "initial-state_part_in_r²SCAN_eV": 0.12, "final-state_part_in_r²SCAN_eV": -0.15}], "in_r²SCAN": {"bader_charge_without_and_with_the_hole_e": [0.2, -0.24], "range_of_the_like_atoms'_initial-state_shifts_from_this_one_eV": [0.0, 0.05], "correction_for_the_hole's_images_already_included_eV": 0.0}}, {"line": "Mo 3d5/2", "atom": "Mo7", "which_is": "surface Mo bonded to 10 Mo, and to Cl of the species", "atoms_like_it_with_itself": 5, "bond_lengths_ang": {"Mo": "2.63 to 3.18", "species Cl": [2.74]}, "height_over_the_clean_face's_outermost_heavy_atom_ang": 0.1, "binding_energy_eV": {"r²SCAN": 227.72, "RPBE": 227.71, "PBEsol": 227.71}, "shifts": [{"from": "the substrate's own line", "eV": {"r²SCAN": -0.18, "RPBE": -0.19, "PBEsol": -0.18}, "initial-state_part_in_r²SCAN_eV": -0.03, "final-state_part_in_r²SCAN_eV": -0.15}], "in_r²SCAN": {"bader_charge_without_and_with_the_hole_e": [0.06, -0.36], "range_of_the_like_atoms'_initial-state_shifts_from_this_one_eV": [-0.05, 0.02], "correction_for_the_hole's_images_already_included_eV": 0.0}}], "agreement_of_the_functionals": {"shifts_whose_sign_they_agree_on": 6, "shifts_whose_sign_they_disagree_on": 0, "other_shifts_within_0.1_eV_of_zero_in_one_or_more": 1, "their_mean_span": "0.18 eV, or 10% of the shifts' mean size"}, "clean_face's_top_atoms'_binding_energies_in_r²SCAN_eV": ["Mo bonded to 10 Mo, 0.0 Å deep: 227.71", "Mo bonded to 14 Mo, 2.1 Å deep: 228.03"], "structure": {"about": "In Å, with z along the outward normal. The atoms with lines are numbered, and the rest of the species and the slab's nearest atoms follow.", "cell_ang": [[10.891, 0.0, 0.0], [-3.63, 10.268, 0.0], [0.0, 0.0, 20.0]], "atoms": ["Ta1 0.00 0.00 0.00", "Cl2 4.85 -0.42 -0.20", "Cl3 1.06 -2.29 0.21", "Cl4 2.04 1.14 0.60", "Mo5 -0.36 1.34 -2.16", "Mo6 -2.17 -1.27 -2.02", "Mo7 -1.32 3.90 -2.09", "Cl -2.13 -1.01 0.55", "Cl -1.11 2.31 0.12", "Mo 6.08 -1.35 -2.12", "Mo 5.04 1.32 -2.09", "Mo 0.57 -1.33 -2.13", "Mo 2.28 1.33 -1.98", "Mo 3.31 -1.27 -2.15", "Mo 1.50 -3.86 -2.08", "Mo 0.56 2.59 -4.30", "Mo -1.26 -0.02 -4.29", "Mo -2.18 2.59 -4.28", "Mo -4.02 3.86 -2.15", "Mo -0.37 5.16 -4.28", "Mo -1.29 -3.86 -2.19", "Mo -3.12 1.33 -2.19", "Mo -3.08 -2.56 -4.29", "Mo 1.48 3.87 -2.18", "Mo -3.07 5.14 -4.28", "Mo 1.46 0.04 -4.28", "Mo -3.98 0.01 -4.24", "Mo 0.56 6.42 -2.16", "Mo -4.01 -3.83 -2.15", "Mo -0.37 -2.57 -4.29"]}, "run_times": ["the ground state of a slab in VASP, in PBEsol and then RPBE and then r²SCAN (70 atoms): 2,559 s on 16 vCPUs (AMD EPYC).", "a core hole of a slab in VASP, in PBEsol and then RPBE and then r²SCAN, 7 runs (70 atoms): 1,613 to 4,540 s each on 16 vCPUs (AMD EPYC, Intel Xeon)."]}